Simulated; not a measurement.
{"formula": "Ta4Ni5Sn5", "space_group": "I-4", "property": "band gap", "method": {"name": "HSE06, without phonons or spin–orbit coupling, but for the values that name the coupling", "program": "dft", "known_error": "In our tests on eight compounds of Cr, Fe, Co or Ni without moments, HSE06's gap was always wider than the measured one, by 0.5 to 2.3 eV, about as much as it lay above plain r²SCAN's."}, "notes": ["The change that spin–orbit coupling makes to the gap is from HSE06 made self-consistent with it.", "Coordinates of k are in the reciprocal axes of the conventional cell."], "values": {"band_gap_eV": 0.61, "gap_type": "indirect", "valence_top_at": "zone-boundary point k = (0.5, 0, 0.5)", "conduction_bottom_at": "zone-boundary point k = (1, 0, 0)", "least_direct_gap_eV": 0.97, "least_direct_gap_at": "zone-boundary point k = (1, 0, 0)", "band_gap_with_spin_orbit_eV": 0.61, "least_direct_gap_with_spin_orbit_eV": 0.94}, "structure": {"cell": {"a": 9.344, "c": 5.94}, "sites": [["Ta", "8g", 0.0981, 0.1995, 0.2542], ["Ni", "2a", 0, 0, 0], ["Ni", "8g", 0.1078, 0.7136, 0.4771], ["Sn", "2c", 0, 0.5, 0.25], ["Sn", "8g", 0.0898, 0.2192, 0.7566]], "relaxed_in": "r²SCAN", "starting_structure": "a calculated one from the Open Quantum Materials Database"}, "ground_state": {"method": "r²SCAN", "program": "dft", "energy_above_hull_meV_per_atom": 0, "band_gap_eV": 0.63, "band_gap_with_spin_orbit_eV": 0.62, "magnetic_order": "none"}, "run_times": {"this_property": ["HSE06 single point with band energies, 2 runs (14 atoms): 23 s (3×3×3 k-mesh, bands at 2 k-points) and 52 s (81 k-points, bands at 7 k-points) on 16 vCPUs (AMD EPYC).", "HSE06+SOC single point with band energies (14 atoms, 3×3×3 k-mesh, bands at 2 k-points): 1.9 min on 32 vCPUs (AMD EPYC).", "Together these used 81 vCPU-minutes."]}}